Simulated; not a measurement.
{"kind": "a ferroelectric domain wall's energy and its barrier to moving", "material": "ZrO₂", "phase": "the polar orthorhombic phase (Pca2₁), with its long axis a, its polar and spacer layers of oxygen stacked along b, and its polar axis c. Its non-polar parent is taken as the cubic fluorite", "condition": "a bulk crystal strained across its polar axis, by +1% in both directions, with c relaxed, as in a film", "wall": "180° wall on (010), with the tetragonal pattern reversed and the polar layers shifted by half a cell", "domains": "B is A under the operation (−a,−b,−c) about a cation's site of the cubic fluorite. The tetragonal pattern is the oxygen columns' alternating shift along a.", "route": "As the wall moves, each oxygen stays within its own tetrahedron of cations.", "method": "Plane-wave PAW DFT at 0 K, with no applied field and no zero-point energy, in our DFT code, whose builds are named with the runs below. The main method is r²SCAN+rVV10, on whose forces the structures were relaxed. The periodic cell has 132 sites and two walls, and is 56 Å long. Its first two vectors are the single domain's, and its third was free, under that domain's own stress, so that the energies are enthalpies. The two domains were joined at a plane and relaxed. After a first, narrower search, the learned potential PET-MAD relaxed 180 shaken or shifted copies of one wall, in 2 rounds that each began from the lowest form so far. DFT relaxed 2 forms, that of the first search included, each with the second wall made an image of the first, and the wall's energy is half of the cell's excess. A form was barred if it changed the middle of a domain, moved the wall, left over 11.5 Å with no polar row, had a monoclinic layer or reversed the polarisation more than once. The step is a climbing elastic band of 19 images, on which one wall moves by 5.11 Å to its next like place, everywhere at once. PET-MAD relaxed 12 starting paths, and DFT 2 of them, with steps that the potential proposed. For those starts and steps, a rough term for long-range electric fields was added to the potential. r²SCAN and PBEsol each relaxed the main method's form again, on its own relaxed crystal's lattice, and its band too if that form lasted. The values in LDA and HSE06 are single points on the main method's structures, stretched to each one's own lattice, which tend to agree better than separate relaxations would. Our DFT code's energies are on a 4×4×1 k-mesh through Γ, where the relaxations had it shifted, at a cutoff of 540 eV (510 in HSE06). Its search for lower electronic states was on for each of those points, which were closed shells, without spin. A real wall moves far more easily, by small nuclei and with the help of heat.", "numerical_checks": "In a few early wurtzites and PbTiO₃, VASP's wall energies and barriers on the same structures lay within 3% of these. In 19 walls a search three times as wide changed no energy by over 0.1%, and lowered no barrier by over 3.4 mJ/m² (7%). In short cells of 17 wurtzites and PbTiO₃ the RPA's wall energies lay 3 to 14% over r²SCAN's, and its barriers within 9%. In AgI, CuI and CuBr its energies were 25 to 290% higher, and its barriers up to 41%. In nine fluorites its energies lay within 3%, but for the Pbca wall's, which were about 10 mJ/m² (35 to 71%) lower, and its barriers were up to 54% higher. In longer cells GaN's values moved by under 1%, and the energy and barrier of PbTiO₃'s 90° wall by 1.5 and 11%.", "series": ["The 180° wall on (010), with the tetragonal pattern reversed and the polar layers shifted by half a cell, moving so that each oxygen stays within its own tetrahedron of cations, in bulk ZrO₂ that is strained across its polar axis, changing the biaxial strain"], "lab_check": "No measured wall energy, barrier or binding energy was found for HfO₂ or ZrO₂, so these values are unchecked. Of the first twelve 180° walls calculated in Hf₀.₅Zr₀.₅O₂, the main method's lowest is the one that is locally Pbca, which is the one that has been imaged (PMC8814215). That is a weak test, since earlier calculations agree. A preprint's line scans find more La at two of HfO₂'s walls than in the domains (arXiv:2603.15041), and our mark, set beforehand, was that La paired with a vacancy binds by over 0.05 eV at more than half of the walls. It does so at four of the six that were calculated, one of them by only 0.07 eV, and the other two give no binding, since the vacancy hops. That too is weak, as it tests only a sign, and our rule for telling a hop was settled after those runs.", "doubts": ["A step of this wall has several routes, often within about a tenth of each other, which the methods rank differently. All follow the main method's here, so another's own barrier can be lower, the LDA's perhaps by a third.", "Some of these results are doubtful; see the notes after them."], "barrier_to_one_step_mJ_per_m2": {"r²SCAN+rVV10": 379.4, "r²SCAN": 352.7, "LDA": 419.7, "HSE06": 339.5}, "frame": "The wall lies in the xy plane, with the domain A above it and B below, and a step moves it upwards, so that B grows. From the non-polar parent, A's cations are shifted against its anions towards +x, and B's towards −x, and at a 90° wall both towards +z as well. A row is a line of atoms along x.", "in_r²SCAN+rVV10": {"single_domain": {"lattice_Å": {"a": 5.324, "b": 5.111, "c": 5.052}, "tensile_stress_GPa": {"a": 4.2, "b": 4.4, "c": 0.0}, "change_of_polarisation_as_the_wall_passes_by_Berry_phases_µC_per_cm2": 99.8}, "expansion_across_the_wall_pm": 4, "offset_of_A's_cation_lattice_from_B's_along_x_and_y_pm": [-14, -1], "form": "The wall has split in two. The polarisation reverses across one spacer layer, as in the antipolar phase (Pbca), and the extra layer lies within one domain, between polar layers of the same sign.", "rows_across_the_wall": {"columns": "element, height above the wall (Å), shift along x (Å) from the middle of its four cations in the cubic parent", "rows": ["O -6.6 0.004", "O -6.6 0.004", "O -4.1 0.591", "O -4.1 0.604", "O -1.5 0.015", "O -1.5 -0.018", "O 1.0 -0.562", "O 1.0 -0.519", "O 3.6 -0.003", "O 3.6 -0.072", "O 6.2 -0.142", "O 6.2 -0.018", "O 8.7 -0.442", "O 8.7 -0.475"]}, "bonds_and_charges": {"about": "An ion's neighbours are the counter-ions within 1.27 times the mean of its three shortest bonds.", "in_a_domain": {"Zr": {"ions_by_number_of_neighbours": {"7": 4}, "shortest_mean_longest_bond_Å": [2.044, 2.17, 2.283], "least_and_most_Bader_charge": [2.69, 2.69]}, "O": {"least_and_most_Bader_charge": [-1.35, -1.34]}}, "within_2.9_Å_of_the_wall": {"Zr": {"ions_by_number_of_neighbours": {"7": 6}, "shortest_mean_longest_bond_Å": [2.032, 2.172, 2.365], "least_and_most_Bader_charge": [2.69, 2.69]}, "O": {"least_and_most_Bader_charge": [-1.36, -1.33]}}, "the_same_at_the_top_of_the_step": {"O": {"least_and_most_Bader_charge": [-1.37, -1.32]}, "Zr": {"ions_by_number_of_neighbours": {"6": 2, "7": 2}, "shortest_mean_longest_bond_Å": [2.01, 2.154, 2.411], "least_and_most_Bader_charge": [2.68, 2.7]}}}, "step": {"wall's_area_in_the_cell_Å2": 26.9, "images'_energies_meV": [0, 81, 189, 241, 293, 267, 455, 637, 565, 525, 634, 634, 634, 634, 464, 316, 221, 192, 170, 67, -2], "share_of_the_step's_dipole_by_formal_charges": [0.0, -0.02, -0.08, -0.13, -0.04, 0.02, 0.03, 0.14, 0.35, 0.46, 0.77, 0.77, 0.77, 0.77, 0.87, 0.9, 0.88, 0.89, 0.93, 0.98, 1.0], "furthest_move": "O, by 1.72 Å"}}, "in_r²SCAN": {"lattice_Å": {"a": 5.339, "b": 5.122, "c": 5.068}, "tensile_stress_GPa": {"a": 3.9, "b": 4.3, "c": 0.0}, "change_of_polarisation_as_the_wall_passes_by_Berry_phases_µC_per_cm2": 94.6}, "in_PBEsol": {"lattice_Å": {"a": 5.309, "b": 5.101, "c": 5.039}, "tensile_stress_GPa": {"a": 4.1, "b": 4.3, "c": 0.0}, "change_of_polarisation_as_the_wall_passes_by_Berry_phases_µC_per_cm2": 101.5}, "band_edges": {"about": "On the k-mesh, with the potentials lined up in the middles of the domains.", "r²SCAN+rVV10": {"gap_of_a_single_domain_eV": 4.394, "gap_of_the_cell_with_walls_eV": 4.203, "shifts_of_its_valence_and_conduction_edges_eV": [0.07, -0.12]}, "HSE06": {"gap_of_a_single_domain_eV": 5.517, "gap_of_the_cell_with_walls_eV": 5.319, "shifts_of_its_valence_and_conduction_edges_eV": [0.08, -0.12]}}, "structure_in_r²SCAN+rVV10": {"about": "The atoms within 5.5 Å of the plane where the domains were joined, in Å.", "cell": [[5.052, 0.0, 0.0], [0.0, 5.324, 0.0], [-0.002, 0.003, 56.299]], "atoms": ["Zr 0.076 -0.166 -5.214", "Zr 2.601 2.830 -5.214", "O 1.913 1.973 -3.480", "O 4.439 0.690 -3.479", "O 1.926 4.633 -4.228", "O 4.452 3.354 -4.228", "Zr 0.041 2.487 -2.489", "Zr 2.567 0.174 -2.489", "O 1.309 1.280 -1.104", "O 3.835 1.381 -1.104", "O 1.276 4.053 -1.511", "O 3.802 3.932 -1.511", "Zr 0.021 -0.166 -0.125", "Zr 2.548 2.826 -0.125", "O 0.677 0.718 1.583", "O 3.203 1.941 1.583", "O 0.720 3.388 0.901", "O 3.246 4.596 0.902", "Zr -0.069 2.536 2.587", "Zr 2.457 0.124 2.587", "O 1.238 1.567 3.918", "O 3.765 1.092 3.919", "O 1.169 4.211 3.705", "O 3.695 3.771 3.705", "Zr 0.026 -0.025 5.085", "Zr 2.552 2.682 5.086"]}, "notes_on_the_results": {"doubts": ["In r²SCAN+rVV10: Even after images were added, an atom moves by over 0.45 Å between two on the band's upper part, so a hump could lie between them.", "In PBEsol: The band didn't converge, so no barrier that rests on it is given."]}, "run_times": ["r²SCAN+rVV10 relaxation of the unit cell in our DFT code, with starts or steps proposed by the learned potential PET-MAD, and its Berry phases, 2 runs (12 atoms): 42 to 116 s each on 8 vCPUs (AMD EPYC).", "r²SCAN+rVV10 relaxations and elastic bands of a clean wall in our DFT code, with starts or steps proposed by the learned potential PET-MAD and a rough term for long-range fields (132 atoms): 7,726 s on 16 vCPUs (AMD EPYC).", "search for a wall's forms by the learned potential PET-MAD, with a rough term for long-range fields, 2 runs (132 atoms): 690 to 1,242 s each on 16 vCPUs (AMD EPYC).", "r²SCAN+rVV10 relaxation of a clean wall in our DFT code, with starts or steps proposed by the learned potential PET-MAD, 3 runs (132 atoms): 218 to 336 s each on 16 vCPUs (AMD EPYC, Intel Xeon).", "search for a wall's paths by the learned potential PET-MAD, with a rough term for long-range fields (132 atoms): 1,090 s on 16 vCPUs (Intel Xeon).", "r²SCAN+rVV10 elastic band of a clean wall in our DFT code, with starts or steps proposed by the learned potential PET-MAD and a rough term for long-range fields, 5 runs (132 atoms): 1,581 to 3,198 s each on 16 vCPUs (AMD EPYC, Intel Xeon, Intel Xeon 6975P-C).", "r²SCAN+rVV10 single points in our DFT code, with a search for lower electronic states (132 atoms): 703 s on 16 vCPUs (Intel Xeon).", "LDA relaxation of the unit cell in our DFT code, with starts or steps proposed by the learned potential PET-MAD, and its Berry phases, 2 runs (12 atoms): 42 to 49 s each on 8 vCPUs (AMD EPYC).", "LDA single points in our DFT code, with a search for lower electronic states (132 atoms): 182 s on 16 vCPUs (AMD EPYC).", "HSE06 relaxation of the unit cell in our DFT code, with starts or steps proposed by the learned potential PET-MAD, 2 runs (12 atoms): 51 to 88 s each on 8 vCPUs (AMD EPYC).", "HSE06 single points in our DFT code, with a search for lower electronic states (132 atoms): 106 s on one H100.", "r²SCAN relaxation of the unit cell in our DFT code, with starts or steps proposed by the learned potential PET-MAD, and its Berry phases, 2 runs (12 atoms): 49 to 115 s each on 8 vCPUs (AMD EPYC).", "r²SCAN relaxations and elastic bands of a clean wall in our DFT code, with starts or steps proposed by the learned potential PET-MAD and a rough term for long-range fields (132 atoms): 6,441 s on 16 vCPUs (AMD EPYC).", "r²SCAN relaxation of a clean wall in our DFT code, with starts or steps proposed by the learned potential PET-MAD, 2 runs (132 atoms): 163 to 443 s each on 16 vCPUs (AMD EPYC).", "r²SCAN elastic band of a clean wall in our DFT code, with starts or steps proposed by the learned potential PET-MAD and a rough term for long-range fields, 4 runs (132 atoms): 1,877 to 7,813 s each on 16 vCPUs (AMD EPYC, AMD EPYC 9755, Intel Xeon 6975P-C, Intel Xeon Platinum 8259CL).", "r²SCAN single points in our DFT code, with a search for lower electronic states (132 atoms): 512 s on 16 vCPUs (AMD EPYC).", "PBEsol relaxation of the unit cell in our DFT code, with starts or steps proposed by the learned potential PET-MAD, and its Berry phases, 2 runs (12 atoms): 51 to 111 s each on 8 vCPUs (AMD EPYC).", "PBEsol relaxations and elastic bands of a clean wall in our DFT code, with starts or steps proposed by the learned potential PET-MAD and a rough term for long-range fields (132 atoms): 6,988 s on 16 vCPUs (AMD EPYC).", "PBEsol relaxation of a clean wall in our DFT code, with starts or steps proposed by the learned potential PET-MAD, 2 runs (132 atoms): 170 to 293 s each on 16 vCPUs (AMD EPYC, Intel Xeon).", "PBEsol elastic band of a clean wall in our DFT code, with starts or steps proposed by the learned potential PET-MAD and a rough term for long-range fields, 4 runs (132 atoms): 3,144 to 7,330 s each on 16 vCPUs (AMD EPYC 9755, Intel Xeon Platinum 8375C).", "PBEsol single points in our DFT code, with a search for lower electronic states (132 atoms): 171 s on 16 vCPUs (AMD EPYC)."]}